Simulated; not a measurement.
{"formula": "Mo(S2O5)(SO4)", "space_group": "Cc", "property": "electric field gradients and quadrupole couplings", "method": {"name": "r²SCAN+U (U = 2.7 eV on Mo)", "program": "dft", "known_error": "In our tests on 74 crystals, none a known magnet or with a U, 83 quadrupole couplings lay typically 10% from the measured ones, but small ones can be far off, and in four salts with nearly degenerate d orbitals Fe's Mössbauer splittings were mostly 1.6 to 3 times too large."}, "notes": ["The gradients are for atoms at rest. Vzz is the tensor's principal value of largest size. A coupling is the size of eQVzz/h, for the isotope's tabulated quadrupole moment Q (Stone, IAEA, INDC(NDS)-0833, 2021). A site's number counts its element's sites in the structure's order.", "The gradients are those of the magnetic state, whose order, uneven filling of the orbitals or slight distortion can give a site a gradient or an asymmetry that the structure's symmetry forbids. Where it makes a site's atoms differ, the largest is given. An NQR line leaves out the hyperfine field of that order, which would split it.", "The remaining notes are on the crystal's structure and ground state.", "The gap in r²SCAN+U may be too narrow, but a U on Mo or W can also open a gap in a crystal that is really a metal.", "r²SCAN+U can choose the wrong magnetic order, or give one to a crystal that really has none."], "caution": "The crystal's structure or ground state is in some doubt; see the notes after the results.", "structure": {"cell": {"a": 13.615, "b": 7.987, "c": 9.104, "beta": 128.38}, "sites": [["Mo", "4a", 0, 0.2499, 0], ["S", "4a", 0.0911, 0.0418, 0.7987], ["S", "4a", 0.251, 0.4873, 0.2447], ["S", "4a", 0.3604, 0.0115, 0.6257], ["O", "4a", 0.073, 0.0483, 0.947], ["O", "4a", 0.0791, 0.147, 0.2545], ["O", "4a", 0.1561, 0.3621, 0.0876], ["O", "4a", 0.192, 0.4173, 0.8024], ["O", "4a", 0.2385, 0.0732, 0.912], ["O", "4a", 0.3149, 0.4282, 0.6879], ["O", "4a", 0.3405, 0.3583, 0.4021], ["O", "4a", 0.4102, 0.1504, 0.2345], ["O", "4a", 0.4437, 0.0463, 0.5745]], "relaxed_in": "r²SCAN+U (U = 2.7 eV on Mo)", "starting_structure": "a calculated one from the Alexandria database"}, "values": {"sites": {"Mo": {"Vzz_1e21_V_per_m2": 13.3, "asymmetry": 0.13, "isotope": "95Mo", "quadrupole_coupling_size_MHz": 7.07, "highest_NQR_line_MHz": 2.11}, "S1": {"Vzz_1e21_V_per_m2": -22.3, "asymmetry": 0.3, "isotope": "33S", "quadrupole_coupling_size_MHz": 37.4, "highest_NQR_line_MHz": 19.0}, "S2": {"Vzz_1e21_V_per_m2": -7.6, "asymmetry": 0.47, "isotope": "33S", "quadrupole_coupling_size_MHz": 12.7, "highest_NQR_line_MHz": 6.6}, "S3": {"Vzz_1e21_V_per_m2": -20.7, "asymmetry": 0.32, "isotope": "33S", "quadrupole_coupling_size_MHz": 34.7, "highest_NQR_line_MHz": 17.7}, "O1": {"Vzz_1e21_V_per_m2": 13.6, "asymmetry": 0.27, "Vzz_axis": "towards a neighbouring S", "isotope": "17O", "quadrupole_coupling_size_MHz": 8.42, "highest_NQR_line_MHz": 2.49}, "O2": {"Vzz_1e21_V_per_m2": 13.2, "asymmetry": 0.21, "Vzz_axis": "towards a neighbouring S", "isotope": "17O", "quadrupole_coupling_size_MHz": 8.18, "highest_NQR_line_MHz": 2.43}, "O3": {"Vzz_1e21_V_per_m2": 13.3, "asymmetry": 0.28, "Vzz_axis": "towards a neighbouring S", "isotope": "17O", "quadrupole_coupling_size_MHz": 8.26, "highest_NQR_line_MHz": 2.44}, "O4": {"Vzz_1e21_V_per_m2": 11.8, "asymmetry": 0.18, "Vzz_axis": "towards a neighbouring S", "isotope": "17O", "quadrupole_coupling_size_MHz": 7.3, "highest_NQR_line_MHz": 2.18}, "O5": {"Vzz_1e21_V_per_m2": 16.7, "asymmetry": 0.64, "Vzz_axis": "at 27° to its shortest bond (to S)", "isotope": "17O", "quadrupole_coupling_size_MHz": 10.4, "highest_NQR_line_MHz": 2.91}, "O6": {"Vzz_1e21_V_per_m2": 11.9, "asymmetry": 0.14, "Vzz_axis": "towards a neighbouring S", "isotope": "17O", "quadrupole_coupling_size_MHz": 7.39, "highest_NQR_line_MHz": 2.21}, "O7": {"Vzz_1e21_V_per_m2": 13.3, "asymmetry": 0.24, "Vzz_axis": "towards a neighbouring S", "isotope": "17O", "quadrupole_coupling_size_MHz": 8.24, "highest_NQR_line_MHz": 2.44}, "O8": {"Vzz_1e21_V_per_m2": 13.6, "asymmetry": 0.2, "Vzz_axis": "towards a neighbouring S", "isotope": "17O", "quadrupole_coupling_size_MHz": 8.41, "highest_NQR_line_MHz": 2.5}, "O9": {"Vzz_1e21_V_per_m2": 13.4, "asymmetry": 0.03, "Vzz_axis": "towards a neighbouring S", "isotope": "17O", "quadrupole_coupling_size_MHz": 8.33, "highest_NQR_line_MHz": 2.5}}}, "ground_state": {"method": "r²SCAN+U", "program": "dft", "energy_above_hull_meV_per_atom": 66, "magnetic_order": "antiferromagnetic"}, "notes_on_the_results": {"notes": ["By Löwdin's projections, O1's p orbital along the axis of Vzz holds 1.42 electrons, and the two across it 1.76 each on average; O5's p orbital along the axis of Vzz holds 1.31 electrons, and the two across it 1.76 each on average; O8's p orbital along the axis of Vzz holds 1.42 electrons, and the two across it 1.76 each on average. These counts move charge from anions to cations, so they compare only between sites with like neighbours, and to about 0.03 electron. In our tests such counts followed large changes of a gradient, but not always those of about 10%.", "The remaining notes are on the crystal's structure and ground state.", "The electrons with a U may settle in several states, and this is the lowest that a search found in this cell."]}, "run_times": {"this_property": ["r²SCAN+U single point with electric field gradients (26 atoms, 100 k-points, spin-polarised): 99 s on 16 vCPUs (AMD EPYC).", "r²SCAN+U single point (26 atoms, 100 k-points, spin-polarised): 2.3 min on 16 vCPUs (AMD EPYC).", "Together these used 63 vCPU-minutes."]}}